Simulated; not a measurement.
{"formula": "RbPb2Ta3O10", "space_group": "P4/mmm", "property": "refractive index and optical absorption", "method": {"name": "r²SCAN by independent particles, moved to HSE06's gap, without excitons, local fields, phonons or spin–orbit coupling", "program": "dft", "known_error": "In our tests on 54 crystals with direct gaps over 1.2 eV, it missed the refractive index measured below the gap by 3% on average, while Abbe numbers were about a quarter too high, and absorption near the edge was often only half the measured."}, "notes": ["If p, d or f levels of Pb form a band edge, spin–orbit coupling mixes them, which can brighten a weak or forbidden transition, though not one that parity forbids, and can shrink the spread between polarisations.", "The onsets share the error of HSE06's gap. In our tests on 25 oxides of early transition metals to which it gave 2 to 4 eV, HSE06 missed the measured gap, mostly an edge of absorption, by 0.4 eV on average, and was usually too wide.", "The remaining notes are on the crystal's structure and ground state.", "The gap in r²SCAN is typically 20 to 30% too narrow, by our tests."], "values": {"refractive_index_at_long_wavelengths": 2.13, "electronic_permittivity": 4.55, "refractive_index_at_589_nm": 2.19, "refractive_index_at_589_nm_by_polarisation": {"across c": 2.19, "along c": 2.2}, "birefringence_at_long_wavelengths": 0.014, "birefringence_at_589_nm": 0.007, "abbe_number": 28, "onset_of_direct_absorption_at_1_per_μm_eV": 4.82, "onset_above_band_gap_eV": 1.68, "onset_of_direct_absorption_at_10_per_μm_eV": 4.96, "direct_absorption_at_589_nm_per_μm": 0, "efficiency_of_an_ideal_solar_cell_0.5_μm_thick_by_direct_absorption_percent": 0.0}, "structure": {"cell": {"a": 3.941, "c": 15.345}, "sites": [["Rb", "1a", 0, 0, 0], ["Pb", "2g", 0, 0, 0.3529], ["Ta", "1d", 0.5, 0.5, 0.5], ["Ta", "2h", 0.5, 0.5, 0.2137], ["O", "2e", 0, 0.5, 0.5], ["O", "2h", 0.5, 0.5, 0.0984], ["O", "2h", 0.5, 0.5, 0.3708], ["O", "4i", 0, 0.5, 0.2384]], "relaxed_in": "r²SCAN", "starting_structure": "a calculated one, made by putting other elements into a structure from the Materials Project or the Crystallography Open Database and relaxing it with the learned potential PET-OMat"}, "ground_state": {"method": "r²SCAN", "program": "dft", "energy_above_hull_meV_per_atom": 26, "magnetic_order": "none"}, "notes_on_the_results": {"notes": ["Every transition is moved up by 0.92 eV, which makes the least direct gap 4.11 eV, as in HSE06. The band gap in HSE06 is 3.14 eV, and without phonons nothing is absorbed between the two.", "The transition across r²SCAN's least direct gap, at Γ, is forbidden or nearly so: its Kane energy 2|p|²/m is under 0.01 eV. The first transition at that point whose mean Kane energy is 1 eV or more lies 0.76 eV higher.", "Direct absorption that is under 1 per μm, but can still matter in a thick piece, begins at the least direct gap of 4.11 eV.", "Some polarisation reaches 1 per μm at 4.74 eV, and at 5.09 eV all of them do, a spread of 0.35 eV. By axis, it is first reached at 4.74 eV across c and 5.09 eV along c.", "Up to 11 eV, the mean ε₂, smoothed by 0.1 eV, has peaks of 7.5 at 6.5 eV, 7.7 at 7.3 eV and 4.3 at 9.9 eV.", "Sunlight (AM1.5G) offers 1.2 mA/cm² above the band gap of 3.14 eV, of which a film 500 nm thick on a mirror, with no reflection at its front, absorbs 0.0 by direct transitions. With only the radiative loss of a perfect absorber with that gap, a film's efficiency would be 0.0%. With so indirect a gap a real film also absorbs with a phonon's help, as silicon does, and could be far more efficient."]}, "run_times": {"this_property": ["HSE06 single point with band energies (16 atoms, 36 k-points, bands at 3 k-points): 30 s on 16 vCPUs (Intel Xeon).", "r²SCAN single point with independent-particle optics (16 atoms, 64 k-points, 16-point k-mesh for the optics, 134 bands, k·p interpolation between the k-points): 1.7 min on 4 vCPUs (Intel Xeon).", "r²SCAN single point with independent-particle optics (16 atoms, 64 k-points, 1 k-point for the optics, 42 empty bands): 23 s on 4 vCPUs (Intel Xeon).", "Together these used 16 vCPU-minutes."]}}